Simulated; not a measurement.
{"formula": "TiN", "space_group": "Fm-3m", "property": "the optical frequencies, with the atoms that move in each", "method": {"name": "lattice dynamics at Γ, starting from the crystal as relaxed in HSE06", "program": "our DFT code", "run_in": "HSE06", "as_run": ["Our DFT code calculated the vibrations at Γ from displacements in HSE06, for the relaxed crystal. No second code here has checked a metal's vibrations in a hybrid."], "in_general": "The harmonic frequencies at the zone centre of the primitive cell are calculated in the ground state's own method and magnetic order, for a metal or an insulator. They leave out the longitudinal shift, anharmonicity and the rest of the zone, so they can't show that a crystal is stable. Against 15 or more crystals' measurements, r²SCAN's and HSE06's highest frequency was typically 2 or 3% off, more if soft. Our DFT code gives the force constants, or VASP the forces on displaced atoms, from which our own scripts take them. The scripts impose the crystal's symmetry and the acoustic sum rule, and find the modes."}, "notes": ["Our DFT code calculated the vibrations at Γ from displacements in HSE06, for the relaxed crystal. No second code here has checked a metal's vibrations in a hybrid."], "structure": {"cell": {"a": 4.207}, "sites": [["Ti", "4a", 0, 0, 0], ["N", "4b", 0.5, 0.5, 0.5]], "relaxed_in": "HSE06", "starting_structure": "a measured one from the Crystallography Open Database"}, "values": {"lowest_optical_vibration_at_Γ_in_cm⁻¹": 550, "highest_vibration_at_Γ_without_the_longitudinal_shift_in_cm⁻¹": 550}, "notes_on_the_results": {"notes": ["Optical vibrations at Γ in cm⁻¹: 550 (×3). Its kinetic energy is 77% N and 23% Ti.", "Each element's frequency in cm⁻¹, if one of its atoms moved in every primitive cell, all in step, with the other atoms held, as a root mean square over sites and directions: Ti 262 and N 484. That leaves out the forces between an atom and its own copies, the nearest 3.0 Å away, so an atom that moved alone could be far faster. The root mean square of all the frequencies at Γ, with the three acoustic ones as zero, is 389 cm⁻¹."]}, "run_times": {"this_calculation": ["Our DFT code, HSE06 finite-difference Γ-point phonons with their ground state (2 atoms, 22×22×22 k-mesh): 61 s on 32 vCPUs (AMD EPYC).", "Our DFT code, r²SCAN single point with band energies (2 atoms, 13×13×13 k-mesh, bands at 332 k-points): 3 s on 4 vCPUs (Intel Xeon).", "Together these used 33 vCPU-minutes."]}}